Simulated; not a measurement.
{"material": "Cd3In", "space_group": "Pm-3m (221)", "method": "Plane-wave PAW DFT in our DFT code, on a perfect, fully ordered crystal, which may really be disordered, or stable only at another pressure or temperature. The main method, r²SCAN, relaxed it at 0 K within its space group, and searched its primitive cell for a lower electronic or magnetic state. Its Fermi surface is in r²SCAN, PBEsol, LAK (the meta-GGA of Lebeda, Aschebrock and Kümmel), HSE06 and r²SCAN with spin–orbit coupling, all from that structure and any moments, with no further search. Spin–orbit coupling is left out unless it's named. The interpolated bands were cut into sheets at a row of energies, for a thermal mean at 295 K, and Chambers's formula was summed over the electrons' semiclassical orbits on them, without magnetic breakdown. Except in any section on phonons, the scattering isn't calculated. Every state is assumed to have either the same mean free path λ or the same relaxation time, whose size then cancels from the weak-field Hall coefficient. In r²SCAN, PBEsol, LAK, HSE06 and r²SCAN with spin–orbit coupling the sheets are the program's coarser ones, since the run with the usual ones failed. The Hall tensors for assumed scattering in r²SCAN, PBEsol, LAK, HSE06 and r²SCAN with spin–orbit coupling, at 295 K, and any bands' parts of them, come instead from further runs, in which our own code summed the weak-field limit of Chambers's formula over the sheets' triangles, with no orbits. Those sheets were cut at the usual accuracy, though in r²SCAN, PBEsol, LAK, HSE06 and r²SCAN with spin–orbit coupling without the program's optional refinement.", "definitions": "The Hall tensor R is that of E = (R B) × J, and is negative for electrons. Its mean is a third of its trace. The Hall density is 1/|eR|, from that mean, and counts the carriers only for a single round pocket. ρλ is the resistivity times an equal path, and its mean is that of the mean conductivity. The Hall mobility is the size of the mean R over the mean resistivity, so in an anisotropic metal it mixes directions. It's left out where the anisotropy is extreme, or puts it above the mobility for every choice of axes. The ballistic conductance is per area of the named plane. x lies along a, y in the plane of a and b, and z at right angles to both.", "tests": "Our tests, as shares of a Hall tensor's largest component (or of 0.5e-10 m³/C, if that is more), for assumed scattering: in the main method, finer meshes and sheets moved about 4,000 metals' tensors at 0 K by a median 0.3%, about one in 100 by over 10%, and the worst by 56%. Our own sum over the triangles stands in for the orbits where the usual sheets failed, where ρλ differs over tenfold between directions, or where the tensors at 0 and 295 K lie very far apart. In PBEsol, VASP with BoltzTraP2 repeated 131 cells of up to 8 atoms within a median 2.5% for equal paths and 5% for equal times, though a tenth were over about 20% off, and the worst 73%. The finer settings moved the mean transverse magnetoresistance at 100 T nm by a median 0.3% of itself and up to 20%, where it's over 0.001%. HSE06's k-mesh is twice as coarse as the others', and neither it nor the phonons' meshes were tested.", "lab_check": "Our Hall coefficients missed their lab check, which was fixed beforehand for equal paths. In 15 nonmagnetic compounds at room temperature, two of them silicides and none an aluminide, the main method's differed from the measured ones by a median 59%, with one sign wrong, and 5 of 14 elements' signs were wrong too. For equal times the compounds' differed by 57%, with no sign wrong. With the phonons' own scattering they differed by 39%, with no sign wrong, in the 14 that gave a value. Most of the measurements are of films or were read off figures, and three doubtful ones were left out. Other studies of three of our worst misses, which we looked for only afterwards, differ from those used by up to tenfold and lie nearer to ours, so these figures may overstate our errors up to twofold.", "series": ["Crystals in Pm-3m with 1 In and 3 X in the primitive cell: Hall coefficients"], "doubts": ["Some of these results are doubtful; see the notes after them."], "with_the_phonons'_scattering": {"method": "The linearised Boltzmann equation was solved at 295 K, at each functional's own 0 K lattice and without spin–orbit coupling, with harmonic phonons and their couplings from density-functional perturbation theory. It leaves out thermal expansion, anharmonicity, defects and all other scattering. The mean free path is ρλ over the resistivity, averaged over three axes.", "doubts": ["Some of these results are doubtful; see the notes after them."], "by_method": {"PBEsol": {"Hall_coefficient_1e-10_m3_C": -0.073, "resistivity_uohm_cm": 7.88, "mean_free_path_nm": 10.6, "Hall_mobility_cm2_V_s": 0.92, "cell_lengths_A": [4.45, 4.45, 4.45]}, "RPBE": {"Hall_coefficient_1e-10_m3_C": -0.936, "resistivity_uohm_cm": 14.2, "mean_free_path_nm": 6.73, "Hall_mobility_cm2_V_s": 6.6, "cell_lengths_A": [4.68, 4.68, 4.68]}}, "no_result": {"r²SCAN": "Its harmonic phonons have imaginary modes, of up to 0.34i meV, beside which the scattering has no converged value."}, "the_resistivity's_lab_check": "This method missed its lab check. At room temperature the main method differed from the measured phonon-limited resistivities of 10 compounds by a factor of 1.6 on average (7 too low). Studies of one compound can differ by 70%. It differed from 16 less certain values, most of which include defects' resistance, by a factor of 1.9 on average (15 too low).", "notes_on_the_results": {"doubts": ["In PBEsol the program puts the Hall tensor's numerical error at over 5%."]}}, "Hall_coefficient_at_295_K_for_assumed_scattering_1e-10_m3_C": {"r²SCAN": {"equal_mean_free_paths": -0.209, "equal_relaxation_times": -0.644}, "PBEsol": {"equal_mean_free_paths": -0.254, "equal_relaxation_times": -0.685}, "LAK": {"equal_mean_free_paths": -0.195, "equal_relaxation_times": -0.62}, "HSE06": {"equal_mean_free_paths": -0.233, "equal_relaxation_times": -0.662}, "r²SCAN with spin–orbit coupling": {"equal_mean_free_paths": -0.205, "equal_relaxation_times": -0.73}}, "its_mean_for_equal_paths": {"sign": "All 5 methods with a value have it negative, though they share that assumption.", "range_across_methods_1e-10_m3_C": 0.059, "as_percent_of_their_mean_size": 27.0}, "from_that_mean": {"r²SCAN": {"sign": "as of electrons", "Hall_density_1e22_per_cm3": 29.9, "Hall_density_per_atom": 6.8, "Hall_mobility_for_each_nm_of_path_cm2_V_s": 0.243}, "PBEsol": {"sign": "as of electrons", "Hall_density_1e22_per_cm3": 24.6, "Hall_density_per_atom": 5.6, "Hall_mobility_for_each_nm_of_path_cm2_V_s": 0.294}, "LAK": {"sign": "as of electrons", "Hall_density_1e22_per_cm3": 32.1, "Hall_density_per_atom": 7.3, "Hall_mobility_for_each_nm_of_path_cm2_V_s": 0.231}, "HSE06": {"sign": "as of electrons", "Hall_density_1e22_per_cm3": 26.8, "Hall_density_per_atom": 6.11, "Hall_mobility_for_each_nm_of_path_cm2_V_s": 0.275}, "r²SCAN with spin–orbit coupling": {"sign": "as of electrons", "Hall_density_1e22_per_cm3": 30.4, "Hall_density_per_atom": 6.92, "Hall_mobility_for_each_nm_of_path_cm2_V_s": 0.237}}, "by_band_in_r²SCAN_for_equal_paths": {"about": "The bands near the Fermi level, upwards in energy, but for those with next to no part. Two that a screw axis sticks together on a face of the zone count as one.", "bands": [{"percent_of_the_conductivity": 3.3, "part_of_the_mean_Hall_coefficient_1e-10_m3_C": 0.373}, {"percent_of_the_conductivity": 19.6, "part_of_the_mean_Hall_coefficient_1e-10_m3_C": 1.57}, {"percent_of_the_conductivity": 42.2, "part_of_the_mean_Hall_coefficient_1e-10_m3_C": -0.777}, {"percent_of_the_conductivity": 23.2, "part_of_the_mean_Hall_coefficient_1e-10_m3_C": -0.808}, {"percent_of_the_conductivity": 8.2, "part_of_the_mean_Hall_coefficient_1e-10_m3_C": -0.359}, {"percent_of_the_conductivity": 3.5, "part_of_the_mean_Hall_coefficient_1e-10_m3_C": -0.212}]}, "magnetoresistance": {"about": "The rise of the resistivity in a field, in % and to no finer than 0.001, for equal paths. It depends only on the field times the path. A mean is over fields and currents along x, y and z. These values have no lab check.", "transverse_mean": {"r²SCAN": {"100 T nm": 2.4, "1000 T nm": 52.0}, "PBEsol": {"100 T nm": 2.4, "1000 T nm": 51.0}, "LAK": {"100 T nm": 2.6, "1000 T nm": 52.0}, "HSE06": {"100 T nm": 2.4, "1000 T nm": 52.0}, "r²SCAN with spin–orbit coupling": {"100 T nm": 2.4, "1000 T nm": 51.0}}, "longitudinal_mean": {"r²SCAN": {"100 T nm": 2.0, "1000 T nm": 35.0}, "PBEsol": {"100 T nm": 1.8, "1000 T nm": 33.0}, "LAK": {"100 T nm": 2.2, "1000 T nm": 37.0}, "HSE06": {"100 T nm": 2.0, "1000 T nm": 36.0}, "r²SCAN with spin–orbit coupling": {"100 T nm": 1.9, "1000 T nm": 35.0}}}, "Fermi_surface": {"r²SCAN": {"rho_lambda_1e-16_ohm_m2": 8.59, "mean_speed_1e5_m_s": 15.8, "ballistic_conductance_1e15_S_m2": {"(001)": 0.882, "(110)": 0.876, "(111)": 0.865}}, "PBEsol": {"rho_lambda_1e-16_ohm_m2": 8.62, "mean_speed_1e5_m_s": 15.0, "ballistic_conductance_1e15_S_m2": {"(001)": 0.877, "(110)": 0.872, "(111)": 0.865}}, "LAK": {"rho_lambda_1e-16_ohm_m2": 8.44, "mean_speed_1e5_m_s": 16.0, "ballistic_conductance_1e15_S_m2": {"(001)": 0.897, "(110)": 0.893, "(111)": 0.876}}, "HSE06": {"rho_lambda_1e-16_ohm_m2": 8.44, "mean_speed_1e5_m_s": 17.1, "ballistic_conductance_1e15_S_m2": {"(001)": 0.895, "(110)": 0.892, "(111)": 0.878}}, "r²SCAN with spin–orbit coupling": {"rho_lambda_1e-16_ohm_m2": 8.66, "mean_speed_1e5_m_s": 15.7, "ballistic_conductance_1e15_S_m2": {"(001)": 0.874, "(110)": 0.869, "(111)": 0.857}}}, "at_0_K": {"Hall_coefficient_1e-10_m3_C": {"r²SCAN": {"equal_mean_free_paths": -0.208, "equal_relaxation_times": -0.643}}, "largest_change_of_a_component_with_finer_meshes_and_sheets_in_r²SCAN": {"equal_mean_free_paths": {"1e-10_m3_C": 0.0, "percent_of_the_largest_component": 0.1}, "equal_relaxation_times": {"1e-10_m3_C": 0.001, "percent_of_the_largest_component": 0.1}}}, "copper_calculated_likewise": {"Hall_coefficient_at_295_K_1e-10_m3_C": {"with_the_phonons'_scattering": {"r²SCAN": -0.399, "PBEsol": -0.389, "RPBE": -0.477}, "equal_mean_free_paths": {"r²SCAN": -0.357, "PBEsol": -0.358, "LAK": -0.35, "HSE06": -0.375}, "equal_relaxation_times": {"r²SCAN": -0.452, "PBEsol": -0.453, "LAK": -0.444, "HSE06": -0.472}}, "transverse_magnetoresistance_at_100_T_nm_percent": {"r²SCAN": 0.027, "PBEsol": 0.027, "LAK": 0.027, "HSE06": 0.028}}, "structure_in_r²SCAN": {"conventional_cell": {"lengths_A": [4.4986, 4.4986, 4.4986], "angles_deg": [90.0, 90.0, 90.0]}, "primitive_vectors_A": [[4.4986, 0.0, 0.0], [0.0, 4.4986, 0.0], [0.0, 0.0, 4.4986]], "fractional_sites": [["Cd", 0.0, 0.5, 0.5], ["Cd", 0.5, 0.0, 0.5], ["Cd", 0.5, 0.5, 0.0], ["In", 0.0, 0.0, 0.0]]}, "notes_on_the_results": {"doubts": ["Its lattice has imaginary harmonic phonons at 295 K in r²SCAN, of up to 0.34i meV. Whether the real crystal keeps this structure wasn't calculated.", "In r²SCAN its bands' parts of the mean Hall coefficient for equal paths nearly cancel, so unequal scattering could change even its sign."]}, "run_times": ["r²SCAN relaxation of the crystal, with a search for lower electronic states, in our DFT code (4 atoms): 62 s on 32 vCPUs (AMD EPYC).", "r²SCAN Fermi sheets at 295 K, with their orbits in a magnetic field, in our DFT code, in which at least one calculation stopped for want of memory: 61 s on 16 vCPUs (Intel Xeon).", "r²SCAN Fermi sheets at 295 K, with their orbits in a magnetic field, in our DFT code (4 atoms): 106 s on 16 vCPUs (AMD EPYC 9755).", "r²SCAN Fermi sheets at 0 K, with their orbits in a magnetic field, in our DFT code, 2 runs (4 atoms): 16 to 54 s each on 16 vCPUs (AMD EPYC).", "PBEsol Fermi sheets at 295 K, with their orbits in a magnetic field, in our DFT code, in which at least one calculation stopped for want of memory: 40 s on 16 vCPUs (AMD EPYC 9755).", "PBEsol Fermi sheets at 295 K, with their orbits in a magnetic field, in our DFT code (4 atoms): 28 s on 16 vCPUs (AMD EPYC 9755).", "LAK Fermi sheets at 295 K, with their orbits in a magnetic field, in our DFT code, in which at least one calculation stopped for want of memory: 59 s on 16 vCPUs (AMD EPYC).", "LAK Fermi sheets at 295 K, with their orbits in a magnetic field, in our DFT code (4 atoms): 53 s on 16 vCPUs (Intel Xeon).", "HSE06 Fermi sheets at 295 K, with their orbits in a magnetic field, in our DFT code, in which at least one calculation stopped for want of memory: 46 s on 16 vCPUs (Intel Xeon).", "HSE06 Fermi sheets at 295 K, with their orbits in a magnetic field, in our DFT code (4 atoms): 32 s on 16 vCPUs (AMD EPYC 9755).", "r²SCAN with spin–orbit coupling Fermi sheets at 295 K, with their orbits in a magnetic field, in our DFT code, in which at least one calculation stopped for want of memory: 87 s on 16 vCPUs (Intel Xeon).", "r²SCAN with spin–orbit coupling Fermi sheets at 295 K, with their orbits in a magnetic field, in our DFT code (4 atoms): 51 s on 16 vCPUs (AMD EPYC 9755).", "r²SCAN phonons and their Hall coefficient, in our DFT code (4 atoms): 641 s on 32 vCPUs (Intel Xeon).", "PBEsol relaxation of the crystal, with a search for lower electronic states, in our DFT code (4 atoms): 11 s on 32 vCPUs (AMD EPYC).", "PBEsol phonons and their Hall coefficient, in our DFT code (4 atoms): 274 s on 32 vCPUs (Intel Xeon).", "RPBE relaxation of the crystal, with a search for lower electronic states, in our DFT code (4 atoms): 29 s on 32 vCPUs (Intel Xeon).", "RPBE phonons and their Hall coefficient, in our DFT code (4 atoms): 353 s on 32 vCPUs (AMD EPYC 9755).", "r²SCAN Fermi sheets at 295 K, for the sum over their triangles, in our DFT code (4 atoms): 45 s on 16 vCPUs (Intel Xeon).", "PBEsol Fermi sheets at 295 K, for the sum over their triangles, in our DFT code (4 atoms): 12 s on 16 vCPUs (AMD EPYC).", "LAK Fermi sheets at 295 K, for the sum over their triangles, in our DFT code (4 atoms): 17 s on 16 vCPUs (AMD EPYC).", "HSE06 Fermi sheets at 295 K, for the sum over their triangles, in our DFT code (4 atoms): 40 s on 16 vCPUs (Intel Xeon).", "r²SCAN with spin–orbit coupling Fermi sheets at 295 K, for the sum over their triangles, in our DFT code (4 atoms): 89 s on 16 vCPUs (Intel Xeon)."]}